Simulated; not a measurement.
{"series": "Ions by the loss of NH2 from GaCl₃₋ₙ(NH2)ₙ, in the gas", "what_changes": "the number of Cl ligands that NH2 replaces, n", "about": "These values are gathered from the members' own records, and the series may have further members that aren't given here. A pair of members is compared in the methods that have both. The methods disagree on it if two put it in opposite orders, each by more than any stated margin, and it's otherwise too close to tell if one is within that margin. Signs are counted likewise. A percentage is null where the mean size is within the margin. Agreement between methods doesn't show that they're right.", "quantities": [{"quantity": "the threshold at 0 K of dissociative attachment, with the electron on what is lost, in eV", "methods_and_checks": ["A threshold is the least energy that an electron has to bring for the parts at rest, with no barrier or resonance calculated, and a negative one means that the step gives out energy. Single points in PySCF, in a triple-zeta basis with diffuse functions (quadruple zeta for CCSD(T)), on ωB97X-D3(BJ) structures, with a shared spin–orbit shift and, unless the value is vertical, zero-point energy. A member may never have been made. Each ion has the lowest form that any start reached. Other isomers weren't searched for, and may lie lower. Thresholds of attachment aren't checked against measurements."], "members": [{"member": "e⁻ + GaCl2(NH2) → GaCl2 + NH2⁻", "ωB97M-V": 3.0, "PBE0-D3(BJ)": 3.0, "r²SCAN-D4": 2.93, "B2GP-PLYP-D3(BJ)": 3.04, "CCSD(T)": 3.06}, {"member": "e⁻ + GaCl(NH2)2 → GaCl(NH2) + NH2⁻", "ωB97M-V": 3.09, "PBE0-D3(BJ)": 3.09, "r²SCAN-D4": 2.99, "B2GP-PLYP-D3(BJ)": 3.11, "CCSD(T)": 3.12}, {"member": "e⁻ + Ga(NH2)3 → Ga(NH2)2 + NH2⁻", "ωB97M-V": 3.15, "PBE0-D3(BJ)": 3.14, "r²SCAN-D4": 3.03, "B2GP-PLYP-D3(BJ)": 3.17, "CCSD(T)": 3.16}], "agreement": {"margin": 0.05, "all methods": {"on_each_member's_sign": {"agree": 3, "disagree": 0}, "on_each_pair's_order": {"agree": 2, "disagree": 0, "too_close_to_tell": 1}}, "PBE0-D3(BJ) against ωB97M-V": {"on_each_member's_sign": {"agree": 3, "disagree": 0}, "on_each_pair's_order": {"agree": 2, "disagree": 0, "too_close_to_tell": 1}, "mean_difference": -0.00333, "mean_absolute_difference_as_percent_of_the_mean_size": 0.1, "mean_absolute_difference_in_changes_between_members_as_percent_of_their_mean_size": 6.7}, "r²SCAN-D4 against ωB97M-V": {"on_each_member's_sign": {"agree": 3, "disagree": 0}, "on_each_pair's_order": {"agree": 2, "disagree": 0, "too_close_to_tell": 1}, "mean_difference": -0.0967, "mean_absolute_difference_as_percent_of_the_mean_size": 3.1, "mean_absolute_difference_in_changes_between_members_as_percent_of_their_mean_size": 33.3}, "B2GP-PLYP-D3(BJ) against ωB97M-V": {"on_each_member's_sign": {"agree": 3, "disagree": 0}, "on_each_pair's_order": {"agree": 3, "disagree": 0}, "mean_difference": 0.0267, "mean_absolute_difference_as_percent_of_the_mean_size": 0.9, "mean_absolute_difference_in_changes_between_members_as_percent_of_their_mean_size": 13.3}, "CCSD(T) against ωB97M-V": {"on_each_member's_sign": {"agree": 3, "disagree": 0}, "on_each_pair's_order": {"agree": 2, "disagree": 0, "too_close_to_tell": 1}, "mean_difference": 0.0333, "mean_absolute_difference_as_percent_of_the_mean_size": 1.1, "mean_absolute_difference_in_changes_between_members_as_percent_of_their_mean_size": 33.3}}}, {"quantity": "the threshold at 0 K of dissociative ionisation, in eV", "methods_and_checks": ["A threshold is the least energy that an electron has to bring for the parts at rest, with no barrier or resonance calculated, and a negative one means that the step gives out energy. Single points in PySCF, in a triple-zeta basis with diffuse functions (quadruple zeta for CCSD(T)), on ωB97X-D3(BJ) structures, with a shared spin–orbit shift and, unless the value is vertical, zero-point energy. A member may never have been made. Each ion has the lowest form that any start reached. Other isomers weren't searched for, and may lie lower. The check that follows covers only the members that are marked as within it. On 16 measured thresholds of dissociative ionisation (of halomethanes, three hydrides and three carbonyls), ωB97M-V is off by a mean of 0.25 eV (2.1%), which passes the limit of 3% that was set beforehand, as do its trends."], "members": [{"member": "e⁻ + GaCl2(NH2) → GaCl2⁺ + NH2 + 2 e⁻", "ωB97M-V": 11.8, "PBE0-D3(BJ)": 11.72, "r²SCAN-D4": 11.73, "B2GP-PLYP-D3(BJ)": 11.79, "CCSD(T)": 11.9}, {"member": "e⁻ + GaCl(NH2)2 → GaCl(NH2)⁺ + NH2 + 2 e⁻", "ωB97M-V": 11.18, "PBE0-D3(BJ)": 11.1, "r²SCAN-D4": 11.1, "B2GP-PLYP-D3(BJ)": 11.18, "CCSD(T)": 11.3}, {"member": "e⁻ + Ga(NH2)3 → Ga(NH2)2⁺ + NH2 + 2 e⁻", "ωB97M-V": 10.4, "PBE0-D3(BJ)": 10.3, "r²SCAN-D4": 10.31, "B2GP-PLYP-D3(BJ)": 10.4, "CCSD(T)": 10.53}], "agreement": {"margin": 0.05, "all methods": {"on_each_member's_sign": {"agree": 3, "disagree": 0}, "on_each_pair's_order": {"agree": 3, "disagree": 0}}, "PBE0-D3(BJ) against ωB97M-V": {"on_each_member's_sign": {"agree": 3, "disagree": 0}, "on_each_pair's_order": {"agree": 3, "disagree": 0}, "mean_difference": -0.0867, "mean_absolute_difference_as_percent_of_the_mean_size": 0.8, "mean_absolute_difference_in_changes_between_members_as_percent_of_their_mean_size": 1.4}, "r²SCAN-D4 against ωB97M-V": {"on_each_member's_sign": {"agree": 3, "disagree": 0}, "on_each_pair's_order": {"agree": 3, "disagree": 0}, "mean_difference": -0.08, "mean_absolute_difference_as_percent_of_the_mean_size": 0.7, "mean_absolute_difference_in_changes_between_members_as_percent_of_their_mean_size": 1.4}, "B2GP-PLYP-D3(BJ) against ωB97M-V": {"on_each_member's_sign": {"agree": 3, "disagree": 0}, "on_each_pair's_order": {"agree": 3, "disagree": 0}, "mean_difference": -0.00333, "mean_absolute_difference_as_percent_of_the_mean_size": 0.0, "mean_absolute_difference_in_changes_between_members_as_percent_of_their_mean_size": 0.7}, "CCSD(T) against ωB97M-V": {"on_each_member's_sign": {"agree": 3, "disagree": 0}, "on_each_pair's_order": {"agree": 3, "disagree": 0}, "mean_difference": 0.117, "mean_absolute_difference_as_percent_of_the_mean_size": 1.0, "mean_absolute_difference_in_changes_between_members_as_percent_of_their_mean_size": 2.1}}}, {"quantity": "the threshold at 0 K of dissociative attachment, with the electron on what remains, in eV", "methods_and_checks": ["A threshold is the least energy that an electron has to bring for the parts at rest, with no barrier or resonance calculated, and a negative one means that the step gives out energy. Single points in PySCF, in a triple-zeta basis with diffuse functions (quadruple zeta for CCSD(T)), on ωB97X-D3(BJ) structures, with a shared spin–orbit shift and, unless the value is vertical, zero-point energy. A member may never have been made. Each ion has the lowest form that any start reached. Other isomers weren't searched for, and may lie lower. Thresholds of attachment aren't checked against measurements."], "members": [{"member": "e⁻ + GaCl2(NH2) → GaCl2⁻ + NH2", "ωB97M-V": 0.56, "PBE0-D3(BJ)": 0.57, "r²SCAN-D4": 0.52, "B2GP-PLYP-D3(BJ)": 0.66, "CCSD(T)": 0.68}, {"member": "e⁻ + GaCl(NH2)2 → GaCl(NH2)⁻ + NH2", "ωB97M-V": 1.43, "PBE0-D3(BJ)": 1.44, "r²SCAN-D4": 1.34, "B2GP-PLYP-D3(BJ)": 1.51, "CCSD(T)": 1.52}, {"member": "e⁻ + Ga(NH2)3 → Ga(NH2)2⁻ + NH2", "ωB97M-V": 2.35, "PBE0-D3(BJ)": 2.33, "r²SCAN-D4": 2.21, "B2GP-PLYP-D3(BJ)": 2.4, "CCSD(T)": 2.39}], "agreement": {"margin": 0.05, "all methods": {"on_each_member's_sign": {"agree": 3, "disagree": 0}, "on_each_pair's_order": {"agree": 3, "disagree": 0}}, "PBE0-D3(BJ) against ωB97M-V": {"on_each_member's_sign": {"agree": 3, "disagree": 0}, "on_each_pair's_order": {"agree": 3, "disagree": 0}, "mean_difference": 0.0, "mean_absolute_difference_as_percent_of_the_mean_size": 0.9, "mean_absolute_difference_in_changes_between_members_as_percent_of_their_mean_size": 1.7}, "r²SCAN-D4 against ωB97M-V": {"on_each_member's_sign": {"agree": 3, "disagree": 0}, "on_each_pair's_order": {"agree": 3, "disagree": 0}, "mean_difference": -0.09, "mean_absolute_difference_as_percent_of_the_mean_size": 6.2, "mean_absolute_difference_in_changes_between_members_as_percent_of_their_mean_size": 5.6}, "B2GP-PLYP-D3(BJ) against ωB97M-V": {"on_each_member's_sign": {"agree": 3, "disagree": 0}, "on_each_pair's_order": {"agree": 3, "disagree": 0}, "mean_difference": 0.0767, "mean_absolute_difference_as_percent_of_the_mean_size": 5.3, "mean_absolute_difference_in_changes_between_members_as_percent_of_their_mean_size": 2.8}, "CCSD(T) against ωB97M-V": {"on_each_member's_sign": {"agree": 3, "disagree": 0}, "on_each_pair's_order": {"agree": 3, "disagree": 0}, "mean_difference": 0.0833, "mean_absolute_difference_as_percent_of_the_mean_size": 5.8, "mean_absolute_difference_in_changes_between_members_as_percent_of_their_mean_size": 4.5}}}]}